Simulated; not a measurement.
{"formula": "Y4PdIn12", "space_group": "Im-3m", "property": "relaxed structure and formation energy", "method": {"name": "r²SCAN", "program": "dft", "known_error": "On alloys and other crystals with few anions or none in our tests, it missed measured formation enthalpies by 0.05 eV per atom and volumes by 1.5% on average. Its competing phases and elements may have used any of our builds. Put on one zero, their energies agreed within 0.13 meV per atom in nine of ten, but about one magnetic run in fifty ended in another state."}, "notes": ["A learned potential took the relaxation's first steps, and DFT finished it. No distortion of lower symmetry was looked for, except any that an order of spins or orbitals brings, so the crystal may be unstable against one.", "The hull is built from a list of measured and predicted phases of these elements, in the same method. Most of those were relaxed by a learned potential and then loosely by DFT, which in a few left the potential's cell as it was.", "In our tests the cohesive energies of 22 transition metals missed by 0.4 eV per atom on average, and a compound carries its elements' errors in proportion.", "The states at the Fermi level are averaged over about 0.1 eV.", "A label such as In1 counts that element's sites, in the structure's order.", "The formation energy is relative to hcp Y (ferromagnetic in r²SCAN, unlike the real metal; the moments lower that metal by about 40 meV per Y atom), fcc Pd (ferromagnetic in r²SCAN, unlike the real metal; the moments lower that metal by about 10 meV per Pd atom) and tetragonal In.", "Our list of phases has no other structure of this formula, so none was compared."], "structure": {"cell": {"a": 9.357}, "sites": [["Y", "8c", 0.25, 0.25, 0.25], ["Pd", "2a", 0, 0, 0], ["In", "12d", 0.25, 0, 0.5], ["In", "12e", 0.2844, 0, 0]], "relaxed_in": "r²SCAN", "before_relaxation": {"source": "a calculated one from the Alexandria database", "space_group": "Im-3m", "cell": {"a": 9.407}, "sites": [["Y", "8c", 0.25, 0.25, 0.25], ["Pd", "2a", 0, 0, 0], ["In", "12d", 0.25, 0, 0.5], ["In", "12e", 0.2845, 0, 0]]}}, "values": {"formation_energy_eV_per_atom": -0.531, "energy_above_hull_meV_per_atom": 34, "cohesive_energy_eV_per_atom": 3.44, "band_gap_eV": 0.0, "states_at_fermi_level_per_eV_per_atom": 0.22, "unenhanced_sommerfeld_coefficient_mJ_per_K2_per_mol_of_atoms": 0.51, "density_g_per_cm3": 7.46, "volume_Å3_per_atom": 24.09, "magnetic_order": "none", "dimensions_of_bonding": 3, "is_polar": false, "nearest_neighbours_Å": {"Pd–In": 2.66, "In–In": 3.09, "Y–In": 3.31}, "neighbours": {"Y": "12 In (6 at 3.31 and 6 at 3.32 Å) [cuboctahedron]", "Pd": "6 In at 2.66 Å [octahedron]", "In1": "8 In (4 at 3.09 and 4 at 3.31 Å) and 4 Y at 3.31 Å [cuboctahedron]", "In2": "1 Pd at 2.66 Å, 4 In at 3.09 Å and 4 Y at 3.32 Å"}, "lowest_mixture_of_other_formulas": [{"formula": "YIn3", "space_group": "Pm-3m", "share_of_atoms": 0.745, "formation_energy_eV_per_atom": -0.528, "structure_is_from": "the Materials Project"}, {"formula": "YPdIn2", "space_group": "I4mm", "share_of_atoms": 0.157, "formation_energy_eV_per_atom": -0.771, "structure_is_by_analogy": true}, {"formula": "YPd2In7", "space_group": "I4/mmm", "share_of_atoms": 0.098, "formation_energy_eV_per_atom": -0.517, "structure_is_by_analogy": true}], "energy_above_that_mixture_meV_per_atom": 34}, "notes_on_the_results": {"notes": ["The relaxed crystal is itself among the listed phases, one built by analogy with a form of Y₄PdGa₁₂.", "No moments survive from a start with parallel spins."]}, "run_times": {"relaxation_and_ground_state": ["The learned potential PET-MAD, first guess at the structure, which DFT may not use (17 atoms): 16 s on 4 vCPUs (Intel Xeon).", "r²SCAN single point, 4 runs (17 atoms): from 13 s (5×5×5 k-mesh, light settings) to 23 s (5×5×5 k-mesh, spin-polarised, light settings) on 4 vCPUs (Intel Xeon), summing to 78 s.", "r²SCAN relaxation (17 atoms, 5×5×5 k-mesh, 4 steps): 8 s on 16 vCPUs (AMD EPYC).", "r²SCAN single point with band energies (17 atoms, 5×5×5 k-mesh, bands at 29 k-points): 7 s on 16 vCPUs (AMD EPYC).", "Together these used 10 vCPU-minutes."]}}